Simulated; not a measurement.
{"material": "amorphous Si₂N₂O", "nominal_atomic_percent": {"N": 40.0, "O": 20.0, "Si": 40.0}, "how_its_cells_were_made": "The learned potential PET-MAD-S 1.6 cooled 6 melts of about 100 atoms (starting temperature 3600 to 4200 K) at 79 to 93 K/ps, with its pressure corrected to DFT's, to 45% of their starting temperature, and then to 300 K in a few ps. VASP, in r²SCAN+rVV10 without spin, then relaxed each glass's atoms and volume at 0 K. Springs kept the hot anions from pairing. So fast a quench leaves more disorder than a real glass has, and the composition may really crystallise or unmix.", "cell": "Number 1 of 6. One cell's values scatter about the glass's.", "atoms_in_the_cell": {"N": 40, "O": 20, "Si": 40}, "structure": {"method": "A learned potential's quench, last relaxed in r²SCAN+rVV10 by our DFT code.", "cubic_cell_side_angstrom": 10.531, "positions_angstrom": {"N": [[9.75, 6.56, 5.92], [10.37, 0.29, 9.27], [2.72, 1.16, 9.7], [9.0, 2.51, 8.01], [6.62, 10.3, 2.88], [0.78, 5.37, 3.95], [2.28, 9.27, 9.83], [5.77, 8.87, 0.79], [7.17, 6.8, 10.23], [1.59, 4.54, 1.18], [7.88, 4.67, 8.43], [10.18, 8.68, 0.7], [1.41, 6.58, 10.02], [4.97, 10.15, 9.0], [8.47, 5.08, 3.6], [6.53, 1.09, 0.44], [3.94, 1.84, 7.48], [1.13, 2.36, 7.77], [6.21, 4.18, 0.1], [9.76, 5.91, 1.23], [7.85, 9.5, 9.64], [7.51, 2.57, 2.17], [2.66, 6.87, 2.53], [3.19, 7.24, 7.84], [3.85, 10.46, 1.32], [1.43, 9.59, 2.84], [5.44, 6.24, 1.92], [4.25, 8.57, 3.33], [0.06, 4.99, 7.94], [7.72, 7.68, 2.44], [2.62, 3.96, 3.54], [4.48, 2.98, 4.87], [0.92, 8.01, 7.61], [9.92, 0.45, 6.42], [9.1, 0.23, 1.38], [1.83, 7.84, 5.02], [10.27, 3.31, 2.62], [9.49, 7.17, 9.07], [4.77, 3.24, 1.89], [9.91, 3.49, 10.35]], "O": [[9.23, 9.69, 3.6], [7.23, 8.72, 5.03], [3.79, 5.35, 0.12], [4.26, 5.8, 4.32], [5.48, 5.91, 8.61], [6.39, 2.81, 6.84], [8.53, 4.02, 5.93], [5.38, 0.47, 6.15], [4.42, 5.01, 6.61], [2.15, 4.41, 6.12], [7.09, 6.17, 5.64], [5.2, 7.6, 6.44], [1.19, 0.74, 1.08], [2.93, 1.4, 3.2], [8.67, 2.06, 4.32], [2.48, 4.06, 8.87], [0.62, 2.48, 4.96], [3.1, 9.71, 6.81], [10.1, 7.44, 3.4], [7.47, 7.93, 7.56]], "Si": [[6.55, 7.39, 1.17], [3.66, 10.27, 10.12], [0.87, 3.65, 3.89], [6.72, 5.31, 9.45], [8.97, 6.46, 2.63], [2.02, 7.8, 8.98], [7.8, 3.41, 7.26], [7.69, 9.08, 3.52], [7.95, 7.85, 9.1], [0.4, 6.84, 4.7], [2.31, 8.25, 6.63], [1.32, 0.22, 10.04], [9.3, 10.01, 10.38], [6.25, 2.73, 1.01], [8.49, 5.48, 5.28], [5.08, 2.12, 6.22], [10.34, 7.06, 0.06], [9.44, 3.97, 8.9], [6.78, 7.67, 6.14], [10.42, 4.23, 1.15], [3.64, 4.53, 5.24], [7.59, 0.85, 1.85], [6.31, 10.09, 10.13], [5.1, 9.63, 2.19], [1.95, 5.36, 2.66], [10.2, 1.32, 7.83], [9.86, 1.52, 5.24], [2.67, 2.26, 8.48], [1.33, 4.04, 7.46], [8.65, 3.32, 3.19], [3.83, 2.77, 3.27], [4.95, 4.8, 1.09], [10.2, 9.59, 2.24], [4.33, 6.82, 3.07], [10.3, 6.71, 7.6], [4.34, 0.11, 7.39], [4.58, 6.41, 7.4], [2.37, 0.33, 2.13], [2.45, 8.35, 3.45], [2.25, 5.12, 10.27]]}}, "density": {"method": "The volume that VASP's r²SCAN+rVV10 gave after the learned potential's quench.", "known_error": "It was 4% from the measured density (root mean square) in 45 oxide glasses and dense films.", "g_per_cm3": 2.85}, "thermal_conductivity": {"method": "Calculated by the harmonic theory of Allen and Feldman, in r²SCAN+rVV10 without spin, by our plane-wave PAW DFT code. That relaxed the cell's atoms again at its volume, to 0.003 eV/Å, and found its force constants by perturbation theory, at 500 eV and Γ. They were interpolated to 4×4×4 wavevectors, with the long-ranged forces of the Born charges. A mode's diffusivity sums its couplings to the others by the heat flux, and we gave that sum's delta function a Gaussian's standard deviation of 1.8 meV, which is four spacings of the lower half of the modes. The modes have Bose–Einstein statistics, and the structure is frozen at every temperature. Anharmonicity, the long free paths of sound waves, any electrons' heat and a film's interfaces are left out.", "known_error": "It usually reads low, and it failed its check on films. For about 55 bulk oxide glasses at room temperature, it gave a median 0.8 of the measured value, and 0.65 to 1.1 for eight in ten. About a quarter of those were measured as diffusivities, which we multiplied by our own heat capacities. For 19 oxide and nitride films the median was 0.8 too, but that range was 0.5 to 1.6, and it predicted the changes between one laboratory's films no better than assuming none. In–Zn and In–Ga–Zn oxides read 0.45 to 0.75, and no oxide of Hf or Zr could be checked. Other temperatures are nearly unchecked, and the cold values can be much lower still, as Si₃N₄'s was at 100 K.", "cautions": ["Some of these results are doubtful; see the notes after them."], "at_300_k_w_per_m_k": 1.22, "along_x_y_and_z_at_300_k_w_per_m_k": [1.23, 1.06, 1.37], "by_temperature_w_per_m_k": {"100 K": 0.45, "150 K": 0.725, "200 K": 0.939, "250 K": 1.1, "300 K": 1.22, "400 K": 1.38, "500 K": 1.48, "600 K": 1.55}, "notes_on_the_results": {"cautions": ["In this cell, halving or doubling the Gaussian changes the value at 100 K by 12%."]}}, "dielectric_response": {"method": "Perturbation theory in r²SCAN+rVV10 by our DFT code, on a shifted 2×2×2 mesh, with the ions' part from the harmonic modes at Γ. One soft mode can dominate that part in a cell.", "known_error": "These weren't themselves checked against measurements. In 356 oxide cells both constants were a median 2% above those of a method in VASP, whose static constant erred by about 25% against measured oxides. That one was 1.6 to 1.8 times too high for five of nine films with much La or Zr, and only 0.4 to 0.6 of the four highest measured constants, those of Nb₂O₅, SrTa₂O₆, LaLuO₃ and a bismuth borate.", "electronic_dielectric_constant": 3.43, "static_dielectric_constant": 6.88, "mean_born_charges_e": {"N": -2.27, "O": -1.94, "Si": 3.24}}, "run_times": ["r²SCAN+rVV10 relaxation, perturbation theory with a field and Allen–Feldman sums in our DFT code (100 atoms): 319 s on 16 vCPUs (AMD EPYC)."]}